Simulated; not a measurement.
{"formula": "RuSi4P4", "space_group": "P1", "property": "surface energy and band edges", "of": {"face": "(0 1 0)", "terminations": ["half a plane of Si, with P at 0.36 Å beneath it as cut", "half a plane of Si, with P at 0.62 Å beneath it as cut"]}, "method": {"name": "r²SCAN on a slab", "program": "dft"}, "notes": ["The cut leaves half of one plane on each side, and a face that ends in a whole plane can have very different values.", "The cut breaks 10.6 Si–P (2.22 to 2.30 Å) and 3.5 Ru–P (2.42 Å) bonds per nm², for the two new faces together.", "The slab's two sides differ, so its energy and stress are their means, and any pair of numbers is in the order of the terminations.", "The slab is bare and stoichiometric. A learned potential (PET-OMat) chose its cut.", "The remaining notes are on the crystal's structure and ground state.", "The gap in r²SCAN is typically 20 to 30% too narrow, by our tests."], "caution": "Some of these results are doubtful; see the notes after them.", "values": {"mean_surface_energy_J_per_m2": null, "ionisation_energy_eV": null, "electron_affinity_eV": null}, "structure": {"cell": {"a": 4.952, "b": 5.652, "c": 6.181, "alpha": 85.5, "beta": 68.24, "gamma": 70.65}, "sites": [["Ru", "1a", 0, 0, 0], ["Si", "1a", 0.2375, 0.3455, 0.4333], ["Si", "1a", 0.3599, 0.5967, 0.8812], ["Si", "1a", 0.6713, 0.777, 0.2267], ["Si", "1a", 0.845, 0.974, 0.6902], ["P", "1a", 0.1609, 0.0181, 0.3199], ["P", "1a", 0.3425, 0.2297, 0.7592], ["P", "1a", 0.6209, 0.4132, 0.1237], ["P", "1a", 0.7677, 0.6447, 0.5643]], "relaxed_in": "r²SCAN", "starting_structure": "a calculated one from the Materials Project", "slab": {"atoms": 72, "thickness_A": 21.3, "surface_cell": {"a": 4.95, "b": 11.49, "gamma": 88.2}}}, "ground_state": {"method": "r²SCAN", "program": "dft", "energy_above_hull_meV_per_atom": 0, "magnetic_order": "none"}, "notes_on_the_results": {"notes": ["As cut, the slab has an electric field inside, from a polar cut or from charge that passes between its sides, and it wasn't relaxed. Another termination of this face needn't have one. Such a field tilts a slab's levels, and makes its energy depend on its thickness. So its figures are unreliable, and none is given as a value."], "on_the_method": {"known_error": "None applies, since it gives no value."}}, "run_times": {"this_property": ["The learned potential PET-OMat, first guess at the structure, which DFT may not use (9 atoms): 14 s on 4 vCPUs (AMD EPYC).", "The learned potential PET-OMat, screening and relaxations of candidate slabs, 6 runs (at most 128 atoms): from 60 s (1 face) to 5.1 min (16 faces) on 16 vCPUs (AMD EPYC), summing to 11 min.", "r²SCAN single point, 45 runs: from 7 s (18 atoms, 60 k-points) to 4.2 min (90 atoms, 50 k-points, cell with vacuum) on 16 vCPUs (AMD EPYC), summing to 61 min.", "r²SCAN single point, 10 runs: from 10 s (9 atoms, 108 k-points) to 19 s (18 atoms, 48 k-points) on 4 vCPUs (AMD EPYC), summing to 2.3 min.", "r²SCAN relaxation in a fixed cell, 9 runs (cell with vacuum): from 18 s (27 atoms, 9 k-points, 10 steps) to 3.2 min (90 atoms, 21 k-points, 9 steps) on 16 vCPUs (AMD EPYC), summing to 13 min.", "HSE06 single point with band energies (9 atoms, 75 k-points, bands at 9 k-points): 15 s on 16 vCPUs (AMD EPYC).", "r²SCAN single point with band energies, 2 runs (9 atoms, bands at 1 k-point): 7 s (60 k-points) and 8 s (75 k-points) on 4 vCPUs (AMD EPYC).", "r²SCAN single point with band energies (90 atoms, 50 k-points, bands at 22 k-points, cell with vacuum): 5.4 min on 16 vCPUs (AMD EPYC).", "HSE06 single point, 3 runs (cell with vacuum): from 9.2 min (27 atoms, 16 k-points) to 35 min (54 atoms, 8 k-points) on 16 vCPUs (AMD EPYC), summing to 70 min.", "Together these used 43 vCPU-hours.", "These runs were for 12 cuts of its faces together."]}}